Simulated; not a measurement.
{"formula": "VSb3(PO4)6", "space_group": "R3", "property": "magnetic ground state among collinear orders", "method": {"name": "r²SCAN+U (U = 1 eV on V)", "program": "dft", "known_error": "On oxides and halides with a U in our tests, it told rightly whether a magnet has a net moment or is an antiferromagnet in 158 of 184, missed measured ordered moments by 0.3 μB on average, and gave an order to 10 of 11 that really have none. Its competing phases and elements may have used any of our builds. Put on one zero, their energies agreed within 0.13 meV per atom in nine of ten, but about one magnetic run in fifty ended in another state."}, "notes": ["The moments are spins alone, and a site's is that within a sphere whose radius is about 0.4 of its atom's shortest bond.", "The values with spin–orbit coupling rest on a further run, with no atom moved and the spins started along c. All the others leave it out.", "In our tests on oxides, the gap in r²SCAN with a U missed measured ones by 0.5 eV on average, and was about as often too wide as too narrow."], "caution": "Some of these results are doubtful; see the notes after them.", "structure": {"cell": {"a": 8.324, "c": 22.268}, "sites": [["V", "3a", 0, 0, 0.0041], ["Sb", "3a", 0, 0, 0.2146], ["Sb", "3a", 0, 0, 0.5002], ["Sb", "3a", 0, 0, 0.7094], ["P", "9b", 0.0026, 0.2859, 0.106], ["P", "9b", -0.0022, 0.713, 0.6087], ["O", "9b", 0.0808, 0.219, 0.7601], ["O", "9b", -0.0071, 0.8013, 0.5483], ["O", "9b", 0.081, 0.22, 0.058], ["O", "9b", -0.0236, 0.806, 0.2692], ["O", "9b", 0.1444, 0.4598, 0.8338], ["O", "9b", 0.1899, 0.7536, 0.6224], ["O", "9b", 0.1996, 0.7539, 0.3251], ["O", "9b", 0.1299, 0.497, 0.1152]], "relaxed_in": "r²SCAN+U (U = 1 eV on V)", "starting_structure": "a calculated one from the Materials Project"}, "values": {"magnetic_order": "ferromagnetic", "kind_of_order_is_decided_in_this_method": false, "net_moment_μB_per_formula_unit": 2.0, "magnetisation_T": 0.052, "site_moments_μB": {"V": 1.56}, "with_spin_orbit": {"sizes_of_spin_moments_μB": {"V": 1.56}, "net_spin_moment_μB_per_formula_unit": 2.0}, "without_it_on_the_same_k_points": {"sizes_of_spin_moments_μB": {"V": 1.56}, "net_spin_moment_μB_per_formula_unit": 2.0}}, "ground_state": {"method": "r²SCAN+U", "program": "dft", "energy_above_hull_meV_per_atom": 0}, "notes_on_the_results": {"notes": ["The crystal's relaxation moved far from the starting structure.", "The magnetic order is undecided, since the lowest states are too close to rank with confidence. One of them has opposed spins and no net moment, and the values are for another. The spins lie 8.3 Å or more apart and hardly couple, so they would be paramagnetic at all but the lowest temperatures.", "This is the lowest state found from five collinear starts. With the full k-points, and relaxed only where that promised a gain, the best other state, in which the share of V–V pairs that are opposed is 2/3 at 8.32 Å and 2/3 at 8.84 Å, lies within 0.1 meV per V of it.", "The electrons with a U may settle in several states, and this is the lowest that a search found in this cell."]}}